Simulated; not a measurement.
{"formula": "AgBr", "space_group": "Fm-3m", "property": "the elastic constants, and the bulk, shear and Young's moduli", "method": {"name": "small strains, starting from the crystal as relaxed in LAK", "program": "VASP 6.6.1", "run_in": "LAK", "as_run": ["VASP strained the relaxed crystal, in LAK."], "in_general": "The cell is strained slightly along each independent direction, its atoms are relaxed, and the elastic constants are read from the stresses, in the ground state's own method and magnetic order. The moduli are Hill's means for a dense polycrystal at 0 K. They say how a perfect crystal gives at first, and nothing of when it yields or breaks. Our DFT code, VASP or ABINIT gives the forces and stresses, and our own scripts fit the constants to them. Outside our DFT code they also relax the atoms, and they correct VASP's stress for its cutoff."}, "notes": ["VASP strained the relaxed crystal, in LAK."], "structure": {"cell": {"a": 5.939}, "sites": [["Ag", "4a", 0, 0, 0], ["Br", "4b", 0.5, 0.5, 0.5]], "relaxed_in": "LAK", "starting_structure": "a measured one from the Crystallography Open Database"}, "values": {"bulk_modulus_in_GPa": 42, "shear_modulus_in_GPa": 10, "Young's_modulus_in_GPa": 28}, "notes_on_the_results": {"notes": ["Elastic constants in GPa (atoms relaxed under strains of about 1%): C₁₁ = 57.4, C₁₂ = 34.4, C₄₄ = 9.4.", "A polycrystal, by Hill's mean: bulk modulus 42.1 GPa, shear modulus 10.2 GPa, Young's modulus 28.3 GPa, Poisson's ratio 0.39."]}, "run_times": {"this_calculation": ["The learned potential PET-OMat, finite-difference Hessian to precondition DFT's relaxation, 2 runs (2 atoms): 1 s each on 4 vCPUs (AMD EPYC).", "VASP, LAK relaxation in a fixed cell for the elastic constants, 2 runs (2 atoms, 7×7×7 k-mesh, 1 step): 33 to 34 s each on 4 vCPUs (AMD EPYC).", "Together these used 4.6 vCPU-minutes."]}}